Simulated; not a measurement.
{"fragment": "SiH2I2", "formula": "SiH2I2", "covered_by": "tmm*, 2 in the cell, or 2.1 a nm²", "abbreviations": {"tmm": "trimethylenemethane, C4H6"}, "face": "CsCl-type RuSi(110)", "about": "Part of a network of reactions for the thermal atomic layer deposition of RuSi on itself. The slab was cut from the crystal at rev-vdW-DF2's lattice (a = 2.931 Å), and is 6.3 Å thick, with its lowest 50% of atoms held and Ru and Si outermost. In rev-vdW-DF2 it had the lowest surface energy of 8 endings of 5 low-index faces that aren't polar, each in its smallest cell, at chemical potentials midway between those of the film's equilibria with its two neighbouring solids. In rev-vdW-DF2's tests of this slab with Cl, CO and an adatom, a finer k-mesh than the energies' moved an energy of adsorption by up to 0.03 eV (1.5%), a wider cell (where the site was the same) by 0.02 eV (1.1%), and more held layers by 0.04 eV (2.2%), where the percentages are of those energies' mean size. The film is taken to be this form of the crystal, though it may grow in another, or be amorphous.", "method": "Plane-wave PAW DFT in our DFT code. rev-vdW-DF2 made the structures and vibrations, from starts that learned potentials proposed, and r²SCAN+rVV10, optB88-vdW and RPBE are single points on those structures. optB88-vdW is close kin to rev-vdW-DF2, so their agreement shows little. RPBE has no dispersion, so it binds large fragments too weakly, to the slab and to each other. A star marks what is adsorbed. Energies are electronic, with no zero-point energy unless they say so. PET-MAD ran with D3 dispersion. The slab is Ru32Si32, with its lowest 32 atoms held, in a cell of 0.97 nm² by 25 Å, with a dipole correction. Its k-mesh is 2×2 shifted for structures and 3×3 for energies, which are extrapolated from a Gaussian smearing of 0.2 eV. Each energy had a search for lower electronic states. rev-vdW-DF2's also tested for a magnet, and the other methods have spin only where it found one. In a bond or a structure the slab's atoms are marked (s) and the layer's (l), and z is from the slab's highest atom under the layer alone. Atoms count as bonded within 1.22 times the sum of their covalent radii plus 0.1 Å, and hollows of different stacking aren't told apart. Wavenumbers are with the slab held still, so by the reduced mass the stretch of a bond to one of its atoms is too low, by up to about half where that atom is much the lighter. The layer is held still too, so the stretch of a heavy atom's bond to one of its light atoms can be several times too low. The layer's copies are spectators, and whatever the equation names is added to them. Every structure has that same count, which stay whole on the slab but are arranged anew, and its energy is taken against the layer alone, as its own search arranged it, which needn't be the lowest way. What is added can squeeze the spectators into the rest of a small cell, which can cost more than on a wide face at this coverage. Only a metal atom that is added, bare or in a complex, may bond to spectators, and not if one of its ligands is their like. Any other bond to one counts as another species, and so as another step. Whether such a layer would form, or last at a process's temperature, isn't tested here.", "the_layer_alone_in_rev-vdW-DF2": {"copies_by_their_bonds": {"C to 1 Ru (×2); C to 1 Si": 2}}, "known_errors": ["Against 9 binding energies of H, O and small molecules on Ru, Rh and Ir, derived from measurements, the mean absolute error was 0.33 eV (29% of the mean size) in rev-vdW-DF2, 0.49 (43%) in r²SCAN+rVV10, 0.33 (29%) in optB88-vdW and 0.29 (25%) in RPBE. In rev-vdW-DF2, all of them were too strong. RPBE's error is mostly that of NH₃ and two alkanes, which it binds too weakly or not at all. In rev-vdW-DF2, 7 differences between them of over 0.2 eV (0.61 on average) were 25% off, and 100% had the right sign. So rev-vdW-DF2 missed our pass mark (0.2 eV and 25%, with differences under 50% off and 85% right in sign). Trends between faces are barely tested. No measured case had a halogen, a precursor or a large ligand, or was on Mo or a compound.", "That check is of clean faces. Among spectators only two values were checked, water's binding among O on Ru and CO's barrier to burning among O on Rh (with 0.44 of a layer, against the measured 0.5), and the mean absolute error was 0.18 eV (20% of the mean size) in rev-vdW-DF2, 0.33 (37%) in r²SCAN+rVV10, 0.18 (21%) in optB88-vdW and 0.27 (30%) in RPBE. These are too few for a pass.", "A lower arrangement may exist. A fragment that is no step's reactant has seldom had such a start.", "Of 161 random states and tops on covered faces, a search twice as long from another seed found one lower by over 0.1 eV for 29 (18%), by 1.12 eV at most, and only a higher one for 25. It found one for 1 of the 2 that had none.", "In 14 random cases with no spin in the narrower cells, VASP's r²SCAN+rVV10 gave the saddles' heights over their two ends within 0.008 eV of this program's on average (1.0% of their mean size), and 0.04 eV at worst."], "search": "The learned potential PET-MAD relaxed 56 starts, and then 32 changes to the lowest. The starts brought the free molecule down onto the layer or into a hole in it, or took its poses from the clean face, so a lower form may lie behind a barrier. Some were set aside, as it broke up (21 starts). Another learned potential relaxed the lowest again. DFT relaxed 3 of the proposed structures.", "reaction": "SiH2I2(g) → SiH2I2*", "its_energy_eV": {"covered": {"rev-vdW-DF2": -1.38, "r²SCAN+rVV10": -1.47, "optB88-vdW": -1.35, "RPBE": 0.21, "range": "1.68 eV, 152% of their mean size (0.12 eV without RPBE)", "signs": "differ, but only by RPBE's"}, "clean": {"rev-vdW-DF2": -1.89, "r²SCAN+rVV10": -2.08, "optB88-vdW": -1.72, "RPBE": -0.8}}, "rise_from_the_clean_face_eV": {"rev-vdW-DF2": 0.51, "r²SCAN+rVV10": 0.61, "optB88-vdW": 0.38, "RPBE": 1.01, "range": "0.63 eV, 100% of their mean size (0.23 eV without RPBE)", "signs": "agree"}, "entrance": "PET-MAD pressed the molecule through the layer onto the slab and lifted it off in several ways, and DFT relaxed only the highest point of the lowest one or two, with the height of its centre held and springs that keep its bonds from stretching far, which can raise it. A point whose layer then moved by over 0.8 Å is passed over, so the easiest way in may be lower. It lay 3.0 Å from the slab, and at -0.54 eV against the free molecule in rev-vdW-DF2. So no clear barrier over the gas was seen, but the potential may hide one further in. The layer moved by up to 0.5 Å in that relaxation, so a point further in may lie higher.", "in_rev-vdW-DF2": {"bonded": "Si to 2 Ru; H to 1 Ru (×2)", "bonded_on_the_clean_face": "Si to 2 Ru; H to 1 Ru (×2)", "bonds_to_the_slab_Å": {"Si2–Ru(s)": [2.39, 2.42], "H3–Ru(s)": [1.67], "H4–Ru(s)": [1.7]}, "own_bonds_Å": {"I1–Si2": 2.54, "Si2–H3": 1.79, "Si2–H4": 1.76, "Si2–I5": 2.54}, "bader_charge_e": -0.1, "bader_charges_e": {"I1": -0.43, "Si2": 1.4, "H3": -0.29, "H4": -0.33, "I5": -0.44}, "work_function_eV": {"the_layer_alone": 4.26, "with_it": 4.65}, "wavenumbers_cm-1": "26 53 59 69 78 115 233 298 368 437 454 795 888 1662 1779", "to_the_nearest_spectators_Å": ["I1–H(l) 2.76", "I1–H(l) 3.10"], "structure_Å": "I1 0.00 0.00 3.42; Si2 -0.91 1.60 1.67; H3 0.23 2.95 1.42; H4 -2.27 0.52 1.33; I5 -2.05 3.20 3.27; Ru(s) 0.15 2.67 -0.22; Ru(s) -1.69 0.44 -0.27; H(l) 1.81 1.90 2.57; H(l) -2.46 -1.51 2.30"}, "doubts": ["Some of these results are doubtful; see the notes after them."], "notes_on_the_results": {"doubts": ["SiH2I2*, with the layer, moves an atom of the slab by about 0.76 Å, so it doesn't simply lie on the face as that was cut.", "On PET-MAD 21 of 56 starts of SiH2I2* broke up, so it may split where it reaches the slab, as most of those starts put it in a ready hole in the layer. Its state is only the lowest that stayed whole.", "On PET-MAD 80 of 112 starts of SiH2I2* on the clean face broke up, so it may split as it lands. Its state is only the lowest that stayed whole."]}, "run_times": ["a search for a fragment's layers with the learned potential PET-MAD (124 atoms): 1,858 s on 16 vCPUs (AMD EPYC).", "anneals by molecular dynamics, and relaxations with a learned potential, and not DFT (84 atoms): 142 s on one shared H100.", "relaxations with a learned potential, and not DFT, 2 runs (84 to 89 atoms): 1 to 2 s each on one shared H100.", "rev-vdW-DF2 relaxation of a slab in our DFT code, 8 runs (84 to 89 atoms): 69 to 190 s each on 16 vCPUs (AMD EPYC, Intel Xeon).", "rev-vdW-DF2 single point on a slab in our DFT code, with a search for lower electronic states, 6 runs (84 to 89 atoms): 30 to 771 s each on 16 vCPUs (AMD EPYC, Intel Xeon).", "a search for a fragment's poses with the learned potential PET-MAD (69 atoms): 579 s on 16 vCPUs (Intel Xeon).", "a search for a fragment's poses among spectators with the learned potential PET-MAD (89 atoms): 649 s on 16 vCPUs (Intel Xeon).", "r²SCAN+rVV10 single point on a slab in our DFT code, with a search for lower electronic states, 4 runs (84 to 89 atoms): 91 to 194 s each on 16 vCPUs (AMD EPYC, Intel Xeon).", "optB88-vdW single point on a slab in our DFT code, with a search for lower electronic states, 4 runs (84 to 89 atoms): 37 to 54 s each on 16 vCPUs (AMD EPYC, Intel Xeon).", "RPBE single point on a slab in our DFT code, with a search for lower electronic states, 4 runs (84 to 89 atoms): 24 to 41 s each on 16 vCPUs (AMD EPYC).", "rev-vdW-DF2 force constants of an adsorbate by finite differences in our DFT code (89 atoms): 273 s on 16 vCPUs (AMD EPYC).", "rev-vdW-DF2 relaxation with a molecule's height held in our DFT code, with the learned potential PET-MAD choosing the steps (89 atoms): 451 s on 16 vCPUs (Intel Xeon)."]}